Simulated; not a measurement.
{"formula": "PrMo6S8", "space_group": "R-3", "property": "electric field gradients and quadrupole couplings", "method": {"name": "r²SCAN", "program": "our DFT code", "known_error": "In our tests on 74 crystals, 83 quadrupole couplings of various elements lay typically 10% from the measured ones, and within 25% four times in five, though small ones can be far off."}, "notes": ["The gradients are for atoms at rest. Vzz is the tensor's principal value of largest size. A coupling is the size of eQVzz/h, for the isotope's tabulated quadrupole moment Q (Stone, IAEA, INDC(NDS)-0833, 2021). A site's number counts its element's sites in the structure's order.", "In our tests on five metals of lanthanides with 4f in the core, each relaxed in both codes, our DFT code's and VASP's gradients at atoms other than the lanthanide and Pt differed by up to a quarter, and small ones and their asymmetries by more.", "Any hyperfine field from the 4f moments of Pr is left out.", "The remaining notes are on the crystal's structure and ground state.", "Pr is calculated as trivalent, with its 4f electrons held in the core, so their moment and levels are left out. Its PAW file is pslibrary's, regenerated with an added f projector that was set by agreement with VASP."], "caution": "Some of these results are doubtful; see the notes after them.", "structure": {"cell": {"a": 9.179, "c": 11.523}, "sites": [["Pr", "3a", 0, 0, 0], ["Mo", "18f", 0.0156, 0.1739, 0.4042], ["S", "6c", 0, 0, 0.2439], ["S", "18f", 0.0025, 0.3761, 0.2507]], "relaxed_in": "r²SCAN", "starting_structure": "a calculated one from the Materials Project"}, "values": {"sites": {"Pr": {"Vzz_1e21_V_per_m2": null}, "Mo": {"Vzz_1e21_V_per_m2": -3.39, "asymmetry": 0.78, "isotope": "95Mo", "quadrupole_coupling_size_MHz": 1.81, "highest_NQR_line_MHz": 0.495}, "S1": {"Vzz_1e21_V_per_m2": 0.67, "asymmetry": 0.0, "Vzz_axis": "along c", "isotope": "33S", "quadrupole_coupling_size_MHz": 1.13, "highest_NQR_line_MHz": 0.566}, "S2": {"Vzz_1e21_V_per_m2": -3.48, "asymmetry": 0.48, "Vzz_axis": "at 57° to its shortest bond (to Mo)", "isotope": "33S", "quadrupole_coupling_size_MHz": 5.83, "highest_NQR_line_MHz": 3.03}}}, "ground_state": {"method": "r²SCAN", "program": "our DFT code", "energy_above_hull_meV_per_atom": 0, "magnetic_order_without_4f_moments": "none"}, "notes_on_the_results": {"notes": ["In 10²¹ V/m², Vzz comes out as −14.4 (asymmetry 0.00) at Pr. That isn't given as a value, since the 4f electrons are frozen as a round shell, which leaves out their own gradient.", "By Löwdin's projections, S1's p orbital along the axis of Vzz holds 1.48 electrons, and the two across it 1.53 each on average; S2's p orbital along the axis of Vzz holds 1.58 electrons, and the two across it 1.50 each on average. These counts move charge from anions to cations, so they compare only between sites with like neighbours, and to about 0.03 electron. In our tests an imbalance of under 0.2 electron followed the gradient poorly.", "At Mo, a coarser mesh of k-points may change the gradient by up to a quarter, or by 0.04 × 10²¹ V/m² where it is small.", "The remaining notes are on the crystal's structure and ground state.", "The ground state's Fermi level lies about 0.2 eV below a gap of about 1.0 eV, with 1 hole between them for every 15 atoms."]}, "run_times": {"this_property": ["Our DFT code, r²SCAN single point with electric field gradients, 2 runs (15 atoms): 9 s (432 k-points) and 15 s (686 k-points) on 16 vCPUs (AMD EPYC).", "Our DFT code, r²SCAN single point (15 atoms, 432 k-points): 15 s on 16 vCPUs (AMD EPYC).", "Together these used 10 vCPU-minutes."]}}